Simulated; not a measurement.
{"formula": "AuSn4", "space_group": "Ccce", "property": "relaxed structure and ground state", "method": {"name": "r²SCAN", "program": "ABINIT 10.8.3", "in_general": "The crystal is relaxed with density functional theory in ABINIT, a plane-wave PAW code, using r²SCAN, a meta-GGA functional, with spin. DFT starts from a learned potential's guess (PET-MAD or PET-OMat) where that lies near the starting structure, and from the starting structure too where the guess goes far. A few collinear magnetic orders are tried wherever a moment survives, and the relaxation keeps the starting symmetry unless such an order lowers it. All this is at 0 K, for perfectly ordered crystals, without zero-point energy, spin–orbit coupling, a Hubbard U or long-range dispersion forces. ABINIT's PAW files are the JTH set, which was made with PBE.", "caveats": ["Grey tin, the reference for Sn, really lies about 0.02 eV per atom below white tin, the metal (Mehl et al., arXiv:2010.07168), and r²SCAN makes that 0.13. So a metal's formation energy can be about 0.1 eV too high for each Sn atom, as our fit to measured intermetallics also finds, with a wide scatter. That changes its energy above competing phases only as far as elemental Sn is one of those competing phases."]}, "notes": ["Grey tin, the reference for Sn, really lies about 0.02 eV per atom below white tin, the metal (Mehl et al., arXiv:2010.07168), and r²SCAN makes that 0.13. So a metal's formation energy can be about 0.1 eV too high for each Sn atom, as our fit to measured intermetallics also finds, with a wide scatter. That changes its energy above competing phases only as far as elemental Sn is one of those competing phases."], "structure": {"origin_choice": 2, "cell": {"a": 6.55, "b": 11.928, "c": 6.54}, "sites": [["Au", "4a", 0, 0.25, 0.25], ["Sn", "16i", 0.1657, 0.1191, 0.5845]], "relaxed_in": "r²SCAN", "starting_structure": "a calculated one from the Materials Project", "before_relaxation": {"space_group": "Ccce", "origin_choice": 2, "cell": {"a": 6.494, "b": 11.966, "c": 6.567}, "sites": [["Au", "4a", 0, 0.25, 0.25], ["Sn", "16i", 0.1645, 0.119, 0.5827]]}}, "values": {"volume_Å3_per_atom": 25.55, "density_g_per_cm3": 8.73, "formation_energy_eV_per_atom": 0.029, "band_gap_eV": 0.0, "magnetic_order": "none"}, "measured": ["Measured at an unlisted temperature, in space group Aea2: a = 6.512 Å, b = 6.516 Å and c = 11.707 Å (Journal of the Less Common Metals, 1984; COD 1510307). The relaxed volume is 2.9% larger. The relaxed crystal is more symmetric than the measured one: its cell's shape differs by strains of up to 0.9%, and its atoms are displaced by up to 0.09 Å."], "notes_on_the_results": {"notes": ["Relaxed AuSn₄: space group Ccce, 10 atoms in the primitive cell, 25.55 Å³ per atom, 8.73 g/cm³", "Neighbours: Au has 8 Sn at 2.90 Å [square antiprism]. Sn has 2 Au at 2.90 Å and 7 Sn (2 at 3.05 to 3.07 and 5 at 3.45 to 3.49 Å).", "Formation energy: 0.029 eV per atom, from fcc Au (space group Fm-3m) and grey Sn (space group Fd-3m).", "Magnetism: no moments survive from a start with parallel spins.", "Band gap (r²SCAN): none, so it is a metal. The density of states at the Fermi level, averaged over about 0.1 eV, is 0.39 per eV per atom."]}, "run_times": {"this_calculation": ["The learned potential PET-MAD, first guess at the structure, which DFT may not use (10 atoms): 12 s on 4 vCPUs (AMD EPYC).", "ABINIT, r²SCAN single point, 2 runs (10 atoms): 3.3 min (3×3×3 k-mesh, spin-polarised, light settings) and 7.5 min (200 k-points) on 16 vCPUs (AMD EPYC).", "The learned potential PET-OMat, finite-difference Hessian to precondition DFT's relaxation, 2 runs (10 atoms): 11 to 13 s each on 4 vCPUs (AMD EPYC).", "ABINIT, r²SCAN relaxation, 2 runs (10 atoms): 14 min (96 k-points, 3 steps) and 23 min (200 k-points, 4 steps) on 16 vCPUs (AMD EPYC).", "ABINIT, r²SCAN single point with band energies (10 atoms, 180 k-points, bands at 100 k-points): 9.6 min on 16 vCPUs (AMD EPYC).", "Together these used 15 vCPU-hours."]}}